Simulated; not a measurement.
{"formula": "Y3CS2", "space_group": "Immm", "property": "relaxed structure and formation energy", "method": {"name": "r²SCAN", "program": "dft", "known_error": "On compounds other than oxides and halides in our tests, it missed measured formation enthalpies by 0.06 eV per atom and volumes by 1.6% on average. Its competing phases and elements may have used one too. Put on one zero, their energies agreed within 0.13 meV per atom in nine of ten, but about one magnetic run in fifty ended in another state."}, "notes": ["A learned potential took the relaxation's first steps, and DFT finished it. No distortion of lower symmetry was looked for, except any that an order of spins or orbitals brings, so the crystal may be unstable against one.", "The hull is built from a list of measured and predicted phases of these elements, in the same method. Most of those were relaxed by a learned potential and then loosely by DFT, which in a few left the potential's cell as it was.", "In our tests the cohesive energies of 22 transition metals missed by 0.4 eV per atom on average, and a compound carries its elements' errors in proportion.", "The states at the Fermi level are averaged over about 0.1 eV.", "A label such as Y1 counts that element's sites, in the structure's order.", "The formation energy is relative to hcp Y (ferromagnetic in r²SCAN, unlike the real metal; the moments lower that metal by about 40 meV per Y atom), graphite and orthorhombic S₈."], "structure": {"cell": {"a": 3.742, "b": 5.411, "c": 11.705}, "sites": [["Y", "2a", 0, 0, 0], ["Y", "4i", 0, 0, 0.3581], ["C", "2d", 0.5, 0, 0.5], ["S", "4j", 0.5, 0, 0.1723]], "relaxed_in": "r²SCAN", "before_relaxation": {"source": "a calculated one from the Open Quantum Materials Database", "space_group": "Immm", "cell": {"a": 3.748, "b": 5.413, "c": 11.729}, "sites": [["Y", "2a", 0, 0, 0], ["Y", "4i", 0, 0, 0.358], ["C", "2d", 0.5, 0, 0.5], ["S", "4j", 0.5, 0, 0.1726]]}}, "values": {"formation_energy_eV_per_atom": -1.796, "energy_above_hull_meV_per_atom": 33, "cohesive_energy_eV_per_atom": 6.11, "band_gap_eV": 0.0, "states_at_fermi_level_per_eV_per_atom": 0.25, "unenhanced_sommerfeld_coefficient_mJ_per_K2_per_mol_of_atoms": 0.58, "density_g_per_cm3": 4.8, "volume_Å3_per_atom": 19.75, "magnetic_order": "none", "dimensions_of_bonding": 3, "is_polar": false, "nearest_neighbours_Å": {"Y–C": 2.5, "Y–S": 2.73}, "neighbours": {"Y1": "2 C at 2.71 Å, 4 S at 2.75 Å and 10 Y (8 at 3.68 and 2 at 3.74 Å) [YC₂S₄ octahedron, angles 86 to 94°]", "Y2": "2 C at 2.50 Å, 4 S (2 at 2.73 and 2 at 2.87 Å) and 7 Y (1 at 3.32, 4 at 3.68 and 2 at 3.74 Å) [YC₂S₄ octahedron, angles 81 to 97°]", "C": "6 Y (4 at 2.50 and 2 at 2.71 Å)", "S": "6 Y (2 at 2.73, 2 at 2.75 and 2 at 2.87 Å)"}, "lowest_mixture_of_other_formulas": [{"formula": "Y4CS3", "space_group": "Cmmm", "share_of_atoms": 0.667, "formation_energy_eV_per_atom": -1.94, "structure_is_from": "Alexandria"}, {"formula": "Y2CS", "space_group": "R-3m", "share_of_atoms": 0.333, "formation_energy_eV_per_atom": -1.54, "structure_is_from": "Alexandria"}], "energy_above_that_mixture_meV_per_atom": 10}, "notes_on_the_results": {"notes": ["Through its 2 C and 4 S, each Y shares edges with 12 Y, and corners with 6 Y (Y–C/S–Y 165 to 180°).", "The crystal lies 33 meV per atom above another structure of this formula, one built by analogy with a form of Y₆C₂OS₃, in space group C2/m. That structure has a formation energy of −1.829 eV per atom and 19.7 Å³ per atom, and is listed with 12 atoms in its primitive cell. On its own mesh of k-points, that structure's gap is zero in r²SCAN.", "The relaxed crystal is itself among the listed phases, one from OQMD.", "No lower state came from starting with parallel spins."]}, "run_times": {"relaxation_and_ground_state": ["The learned potential PET-MAD, first guess at the structure, which DFT may not use (6 atoms): 12 s on 4 vCPUs (AMD EPYC).", "r²SCAN single point, 5 runs (6 atoms): from 7 s (72 k-points, spin-polarised) to 13 s (960 k-points) on 4 vCPUs (AMD EPYC), summing to 50 s.", "r²SCAN relaxation (6 atoms, 320 k-points, 5 steps): 15 s on 4 vCPUs (AMD EPYC).", "r²SCAN single point with band energies (6 atoms, 432 k-points, bands at 307 k-points): 10 s on 16 vCPUs (AMD EPYC).", "Together these used 7.8 vCPU-minutes."]}}